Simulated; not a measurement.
{"formula": "SrPd3Si2", "space_group": "Imma", "property": "band gap", "method": {"name": "HSE06, without phonons or spin–orbit coupling", "program": "dft", "known_error": "In our tests HSE06 closed several narrow gaps, of up to 0.3 eV, and an optical one of 0.75 eV. A zero can also be false where the real crystal has a lower symmetry."}, "structure": {"cell": {"a": 7.146, "b": 10.18, "c": 5.775}, "sites": [["Sr", "4e", 0, 0.25, 0.7145], ["Pd", "4c", 0.25, 0.25, 0.25], ["Pd", "8f", 0.2957, 0, 0], ["Si", "8h", 0, 0.0774, 0.1854]], "relaxed_in": "r²SCAN", "starting_structure": "a guess, made by putting other elements into another crystal's structure, and relaxing or resizing it with learned potentials"}, "values": {"band_gap_eV": 0.0}, "ground_state": {"method": "r²SCAN", "program": "dft", "energy_above_hull_meV_per_atom": 0, "band_gap_eV": 0.0, "magnetic_order": "none"}, "notes_on_the_results": {"notes": ["The remaining notes are on the crystal's structure and ground state.", "The crystal's relaxation began in space group Imm2 with 12 atoms in the primitive cell, and ended within 0.03 Å of the higher symmetry of space group Imma."]}, "run_times": {"this_property": ["HSE06 single point with band energies (12 atoms, 75 k-points, bands at 11 k-points): 36 s on 16 vCPUs (AMD EPYC)."]}}